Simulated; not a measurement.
{"formula": "C10H20N2O6", "space_group": "P2_1/c", "property": "band gap under pressure", "method": {"name": "r²SCAN+rVV10, from cells of slightly less and more volume with the shape and atoms relaxed, at 0 K", "program": "dft", "known_error": "In our tests of r²SCAN on nine mostly stiff crystals without moments, the gap's dE/d ln V was on average 1.0 eV from the measured one and its dE/dP 7 meV per GPa, though a soft crystal's error per GPa can be many times that."}, "notes": ["Its molecules, chains or layers are only weakly bound to one another, so the modulus, and any slope per GPa, is rough.", "The remaining notes are on the crystal's structure and ground state.", "In a crystal of molecules, the gap in r²SCAN+rVV10 was typically 35 to 45% narrower than by G₀W₀ in our tests."], "caution": "Some of these results are doubtful; see the notes after them.", "structure": {"cell": {"a": 9.621, "b": 6.396, "c": 10.632, "beta": 101.9}, "sites": [["C", "4e", 0.0497, 0.0826, 0.4777], ["C", "4e", 0.1869, 0.6218, 0.3988], ["C", "4e", 0.2899, 0.7162, 0.8683], ["C", "4e", 0.339, 0.1477, 0.8344], ["C", "4e", 0.4362, 0.5251, 0.3075], ["H", "4e", 0.0783, 0.6803, 0.3768], ["H", "4e", 0.1232, 0.1835, 0.8404], ["H", "4e", 0.1541, 0.0299, 0.7218], ["H", "4e", 0.2143, 0.5729, 0.4994], ["H", "4e", 0.2542, 0.6645, 0.768], ["H", "4e", 0.2939, 0.5815, 0.9317], ["H", "4e", 0.3366, 0.2251, 0.266], ["H", "4e", 0.3721, 0.2054, 0.9326], ["H", "4e", 0.4073, 0.5702, 0.2054], ["H", "4e", 0.454, 0.5293, 0.6716], ["O", "4e", 0.0123, 0.1434, 0.3626], ["O", "4e", 0.1573, 0.1414, 0.5565], ["O", "4e", 0.4305, 0.7025, 0.387], ["N", "4e", 0.1927, 0.0654, 0.8183]], "relaxed_in": "r²SCAN+rVV10", "starting_structure": "a measured one from the Crystallography Open Database"}, "values": {"gap_slope_with_pressure_meV_per_GPa": -68.1, "gap_slope_with_log_volume_eV": 0.84, "least_direct_gap_slope_with_log_volume_eV": 0.8, "hydrostatic_bulk_modulus_GPa": 12.4}, "ground_state": {"method": "r²SCAN+rVV10", "program": "dft", "energy_above_hull_meV_per_atom": 166, "band_gap_eV": 4.05, "magnetic_order": "none"}, "notes_on_the_results": {"notes": ["With 2% less and more volume (steps of 0.02 in ln V), and the shape and atoms relaxed, the pressure changes by +0.27 and −0.23 GPa, which is a bulk modulus of 12.4 GPa. Each 1% of volume changes a by 0.38%, b by 0.40% and c by 0.21%, and the angles too.", "The r²SCAN+rVV10 gap changes by −17 meV when squeezed and by +17 meV when stretched, so dE/d ln V is 0.84 eV and dE/dP is −68.1 meV per GPa.", "The least direct gap changes by −16 meV when squeezed and by +16 meV when stretched, so its dE/d ln V is 0.80 eV and its dE/dP is −64.5 meV per GPa.", "Its elastic constants didn't settle whether the structure is mechanically stable, and these results are for it with its symmetry kept.", "A slope of under 1 eV in the volume is within the method's error, so even its sign is unsure."]}, "run_times": {"this_property": ["r²SCAN+rVV10 relaxation in a fixed cell, 9 runs (76 atoms, 60 k-points): from 15 s (1 step) to 2.1 min (5 steps) on 16 vCPUs (Intel Xeon), summing to 9.3 min.", "r²SCAN+rVV10 single point with band energies, 3 runs (76 atoms, 18 k-points, bands at 29 k-points): 13 to 23 s each on 16 vCPUs (Intel Xeon), summing to 50 s.", "Together these used 2.7 vCPU-hours."]}}